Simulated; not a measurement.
{"formula": "Na6Si3OS8", "space_group": "P2_1/c", "property": "relaxed structure and ground state", "method": {"name": "PBE+D3", "program": "dft", "in_general": "The crystal is relaxed with density functional theory in a plane-wave PAW code, using PBE+D3, with spin. That is PBE, a GGA functional, with the D3(BJ) correction for dispersion forces. DFT starts from a learned potential's guess (PET-MAD or PET-OMat) where that lies near the starting structure, and from the starting structure too where the guess goes far. A few collinear magnetic orders are tried wherever a moment survives, and the relaxation keeps the starting symmetry unless such an order lowers it. All this is at 0 K, for perfectly ordered crystals, without zero-point energy, spin–orbit coupling or a Hubbard U."}, "structure": {"cell": {"a": 6.709, "b": 14.206, "c": 17.217, "beta": 112.61}, "sites": [["Na", "4e", 0.0097, 0.0761, 0.0907], ["Na", "4e", 0.0653, 0.6482, 0.858], ["Na", "4e", 0.1087, 0.1905, 0.3307], ["Na", "4e", 0.2772, 0.0612, 0.5301], ["Na", "4e", 0.3438, 0.5068, 0.2917], ["Na", "4e", 0.4568, 0.1685, 0.988], ["Si", "4e", 0.1976, 0.6408, 0.6505], ["Si", "4e", 0.3065, 0.6446, 0.123], ["Si", "4e", 0.4816, 0.2346, 0.1742], ["O", "4e", 0.1892, 0.7457, 0.1273], ["S", "4e", 0.0823, 0.5402, 0.1219], ["S", "4e", 0.0999, 0.1111, 0.842], ["S", "4e", 0.1974, 0.2476, 0.0678], ["S", "4e", 0.2428, 0.6801, 0.3399], ["S", "4e", 0.2927, 0.5553, 0.572], ["S", "4e", 0.4027, 0.1416, 0.2598], ["S", "4e", 0.42, 0.6369, 0.0266], ["S", "4e", 0.449, 0.6238, 0.7769]], "relaxed_in": "PBE+D3", "starting_structure": "a measured one from the Crystallography Open Database", "before_relaxation": {"space_group": "P2_1/c", "cell": {"a": 6.801, "b": 14.341, "c": 17.514, "beta": 112.29}, "sites": [["Na", "4e", 0.0116, 0.0765, 0.0881], ["Na", "4e", 0.0699, 0.6512, 0.8616], ["Na", "4e", 0.1075, 0.186, 0.327], ["Na", "4e", 0.2742, 0.0625, 0.5278], ["Na", "4e", 0.3455, 0.5009, 0.2918], ["Na", "4e", 0.4573, 0.1704, 0.9873], ["Si", "4e", 0.1939, 0.6462, 0.6509], ["Si", "4e", 0.3045, 0.6436, 0.1243], ["Si", "4e", 0.4916, 0.2331, 0.1772], ["O", "4e", 0.186, 0.7423, 0.1277], ["S", "4e", 0.0889, 0.539, 0.1229], ["S", "4e", 0.0972, 0.1156, 0.8424], ["S", "4e", 0.2138, 0.2475, 0.0738], ["S", "4e", 0.2456, 0.6774, 0.3407], ["S", "4e", 0.2883, 0.5613, 0.5746], ["S", "4e", 0.4139, 0.1415, 0.2609], ["S", "4e", 0.4199, 0.6358, 0.0308], ["S", "4e", 0.4365, 0.6293, 0.7738]]}}, "values": {"volume_Å3_per_atom": 21.04, "density_g_per_cm3": 2.17, "formation_energy_eV_per_atom": -1.253, "band_gap_eV": 3.59, "least_direct_gap_eV": 3.64, "magnetic_order": "none"}, "measured": ["The calculation began from the structure of COD 7044187 (Wu et al., Dalton Trans., 2017, doi:10.1039/C7DT03125D)."], "notes_on_the_results": {"notes": ["Relaxed Na₆Si₃OS₈: space group P2_1/c, 72 atoms in the primitive cell, 21.04 Å³ per atom, 2.17 g/cm³", "Neighbours: Na1 and Na4 have 6 S at 2.77 to 3.24 Å [NaS₆ octahedron, uneven bonds, angles 66 to 103°]. Na2 has 6 S at 2.78 to 3.39 Å [1 more S at 3.84 Å]. Na3 has 1 O at 2.50 Å, 5 S at 2.77 to 3.26 Å and 2 Si at 3.24 and 3.25 Å. Na5 has 6 S at 2.71 to 2.92 Å [NaS₆ octahedron, angles 75 to 105°]. Na6 has 5 S at 2.79 to 2.92 Å [distorted NaS₅ square pyramid]. Si1 and Si2 have 1 O at 1.65 to 1.66 Å and 3 S at 2.08 to 2.20 Å [SiOS₃ tetrahedron, angles 104 to 117°]. Si3 has 4 S at 2.08 to 2.19 Å [SiS₄ tetrahedron, angles 104 to 119°]. O has 2 Si at 1.65 and 1.66 Å (152° apart) and 1 Na at 2.50 Å. S1, S2, S4 and S7 have 1 Si at 2.08 to 2.11 Å and 5 Na at 2.71 to 3.26 Å. S3 and S5 have 1 Si at 2.08 to 2.09 Å and 4 Na at 2.77 to 2.94 Å. S6 has 2 Si at 2.19 and 2.20 Å (104° apart) and 3 Na (1 at 2.78, 1 at 2.92 and 1 at 3.22 Å). S8 has 2 Si at 2.16 and 2.19 Å (105° apart) and 3 Na (1 at 2.83, 1 at 3.24 and 1 at 3.39 Å). The shortest Si–Si distance is 3.21 Å and Na–Na 3.46 Å.", "Formation energy: −1.253 eV per atom, from bcc Na (space group Im-3m), Si (space group Fd-3m), O₂ molecules and orthorhombic S₈ (space group Fddd).", "Magnetism: no moments survive from a start with parallel spins.", "Band gap (PBE+D3): 3.59 eV, indirect, from the zone-boundary point k = (0.5, 0, 0) to Γ. The least direct gap is 3.64 eV, at the zone-boundary point k = (0.5, 0, 0). Here k is in the reciprocal axes of the conventional cell."]}, "run_times": {"this_calculation": ["The learned potential PET-MAD, first guess at the structure, which DFT may not use (72 atoms): 26 s on 4 vCPUs (AMD EPYC).", "PBE+D3 single point, 2 runs (72 atoms): 28 s (36 k-points) and 29 s (8 k-points, spin-polarised) on 16 vCPUs (AMD EPYC).", "PBE+D3 relaxation (72 atoms, 8 k-points, 7 steps): 43 s on 16 vCPUs (Intel Xeon).", "PBE+D3 single point with band energies, 3 runs (72 atoms, 8 k-points): from 26 s (bands at 15 k-points) to 64 s (bands at 28 k-points) on 16 vCPUs, summing to 2.5 min.", "s-dftd3, D3 dispersion energies at several volumes (72 atoms): 2 s on 4 vCPUs (AMD EPYC).", "Together these used 69 vCPU-minutes."]}}